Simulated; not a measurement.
{"formula": "YRh2IrC", "space_group": "P4/mmm", "property": "orbital make-up of the electronic states", "method": {"name": "r²SCAN, with Löwdin's projections of the states", "program": "our DFT code", "known_error": "In our tests on 61 crystals, our DFT code and VASP agreed within 0.05 eV on a centre and 1 point on a share nine times in ten, but another choice of orbitals often changes a share by 10 to 60% of itself, and typically moves a centre by 0.1 eV, or by 0.3 for an early metal's d and 0.7 for a metal's p."}, "notes": ["Our DFT code projects the states on free atoms' orbitals, made orthogonal by Löwdin's method, and our own script averages over energy, so counts and shares are approximate.", "A shell's centre is the mean energy of the middle 80% of its filled states, over all its element's atoms, and its marks are the means around their 10% and 90% points. Its count includes its share of the bonds, so a formally empty shell has one too.", "Energies are from the Fermi level, and states are counted down to −12 eV, or −17 for Y 4d and C 2p. A shell may have gaps between its marks, so its centre is a mean and needn't be a level. Weight in a distant band can pull a mark far out, and the centre too.", "Densities of states are of both spins, and are converged to about 5%, except beside narrow peaks and in dips. Those at the Fermi level are averaged over about 0.1 eV, so beside a steep edge they take in its tail.", "The rest of the states lies in shells that aren't named, such as most elements' outer s, or in no orbital, as between the atoms. Most metals' empty p shells aren't projected on, so their neighbours' counts and shares take in part of that weight.", "The d shell of Y is wide enough to take in part of the neighbours' states, so its weight in the filled states and at the Fermi level can be too high.", "These states are calculated without spin–orbit coupling, which would split Ir 5d."], "structure": {"cell": {"a": 4.219, "c": 4.062}, "sites": [["Y", "1a", 0, 0, 0], ["Rh", "2e", 0, 0.5, 0.5], ["Ir", "1c", 0.5, 0.5, 0], ["C", "1d", 0.5, 0.5, 0.5]], "relaxed_in": "r²SCAN", "starting_structure": "a calculated one from the Alexandria database"}, "values": {"filled_shells": {"Y 4d": {"electrons_per_atom": 2.0, "centre_eV": -3.47, "lower_mark_eV": -5.8, "upper_mark_eV": -1.6}, "Rh 4d": {"electrons_per_atom": 8.2, "centre_eV": -2.97, "lower_mark_eV": -5.5, "upper_mark_eV": -1.1}, "Ir 5d": {"electrons_per_atom": 7.7, "centre_eV": -3.51, "lower_mark_eV": -6.4, "upper_mark_eV": -1.4}, "C 2p": {"electrons_per_atom": 3.2, "centre_eV": -6.33, "lower_mark_eV": -8.2, "upper_mark_eV": -3.3}}, "states_at_the_fermi_level_per_eV_per_atom": 0.15, "mean_states_per_eV_per_atom_in_ranges_from_the_fermi_level": {"−1.5 to 0 eV": 0.45, "−0.3 to 0 eV": null, "0 to 0.3 eV": 0.42, "0 to 1.5 eV": 0.54}, "shares_at_the_fermi_level_percent": {"Rh 4d": 54, "C 2p": 20, "Ir 5d": 15, "Y 4d": 2, "the rest": 10}, "states_at_the_fermi_level_per_eV_per_atom_of_its_element": {"Y 4d": 0.013, "Rh 4d": 0.21, "Ir 5d": 0.12, "C 2p": 0.15}}, "ground_state": {"method": "r²SCAN", "program": "our DFT code", "energy_above_hull_meV_per_atom": 68, "magnetic_order": "none"}, "notes_on_the_results": {"notes": ["No value is given for the mean density of states from −0.3 to 0 eV, since the k-mesh may be too coarse for it.", "Within 1.5 eV of the Fermi level the density of states, per eV and atom and averaged over about 0.1 eV, is highest (0.71) at the lower end of that range."]}, "run_times": {"this_property": ["Our DFT code, r²SCAN single point with density of states (5 atoms, 9×9×9 k-mesh, 16×16×16 k-mesh for the density of states): 36 s on 4 vCPUs (Intel Xeon)."]}}